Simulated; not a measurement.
{"formula": "Mg5Ag2", "space_group": "Ibam", "property": "plasma frequency and Fermi velocity", "method": {"name": "r²SCAN", "program": "The DFT code and BoltzTraP2 26.3.1", "known_error": "In our tests on 28 metals, its plasma frequencies missed the measured ones by 13% in the median and were mostly too high, most of all in the magnets Fe and FeSn, at 1.7 and 2.6 times the measured."}, "notes": ["BoltzTraP2 interpolated the bands from 6581 irreducible k-points. The sums over the Fermi surface are at 300 K, without spin–orbit coupling. The plasma frequency is Drude's, unscreened. All electrons are taken to have one mean free path λ, which isn't calculated. Correlations that make electrons heavier are left out."], "values": {"plasma_frequency_eV": 6.46, "rms_fermi_velocity_1e5_m_per_s": 9.49, "resistivity_times_mean_free_path_1e-16_ohm_m2": 12.1, "lowest_plasma_frequency_eV": 6.23, "highest_plasma_frequency_eV": 6.73, "resistivity_times_mean_free_path_along_best_axis_1e-16_ohm_m2": 11.2, "resistivity_times_mean_free_path_along_worst_axis_1e-16_ohm_m2": 12.7}, "structure": {"cell": {"a": 7.053, "b": 13.397, "c": 5.999}, "sites": [["Mg", "4a", 0, 0, 0.25], ["Mg", "8g", 0, 0.2326, 0.25], ["Mg", "8j", 0.1578, 0.4145, 0], ["Ag", "8j", 0.2327, 0.6233, 0]], "relaxed_in": "r²SCAN", "starting_structure": "a calculated one from the Alexandria database"}, "ground_state": {"method": "r²SCAN", "program": "dft", "energy_above_hull_meV_per_atom": 30, "magnetic_order": "none"}, "notes_on_the_results": {"notes": ["The plasma frequency is 6.73 eV along c, 6.41 along a and 6.23 along b, with a root mean square of 6.46. On their own k-mesh, these sums have 0.36 states per eV and atom at the Fermi level.", "The resistivity times λ is 11.2 × 10⁻¹⁶ Ω m² along c, 12.4 along a and 12.7 along b, with a harmonic mean of 12.1."]}, "run_times": {"this_property": ["r²SCAN single point with band energies, 17 runs (14 atoms, 147 k-points): from 10 s (bands at 54 k-points) to 82 s (bands at 1,097 k-points) on 16 vCPUs, summing to 10 min.", "BoltzTraP2, band interpolation and Boltzmann transport, 5 runs (14 atoms, 7 bands): from 10 s (54 irreducible k-points) to 43 s (2,325 irreducible k-points) on 4 vCPUs (AMD EPYC), summing to 99 s.", "BoltzTraP2, band interpolation and Boltzmann transport (14 atoms, 7 bands, 6,581 irreducible k-points): 3.4 min on 32 vCPUs (AMD EPYC).", "Together these used 4.7 vCPU-hours."]}}